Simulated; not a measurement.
{"formula": "Na2FeH2F8", "space_group": "C2/m", "property": "relaxed structure and formation energy", "method": {"name": "r²SCAN+U (U = 2.5 eV on Fe)", "program": "dft", "known_error": "On oxides and halides with a U in our tests, it missed measured formation enthalpies by 0.03 eV per atom and volumes by 1% on average. Its competing phases and elements may have used any of our builds. Put on one zero, their energies agreed within 0.13 meV per atom in nine of ten, but about one magnetic run in fifty ended in another state."}, "notes": ["A learned potential took the relaxation's first steps, and DFT finished it. No distortion of lower symmetry was looked for, except any that an order of spins or orbitals brings, so the crystal may be unstable against one.", "The hull is built from a list of measured and predicted phases of these elements, in the same method. Most of those were relaxed by a learned potential and then loosely by DFT, which in a few left the potential's cell as it was.", "The energies of the metals with a U, and of O₂, F₂ and Cl₂, each have a shift that is fitted to measured formation enthalpies.", "In our tests on fluorides of Cr and Co, the method favoured the metal's higher valence by about 0.2 eV per metal atom, which bears on the energy above the hull.", "A label such as F1 counts that element's sites, in the structure's order.", "The formation energy is relative to bcc Na, Fe's fitted energy, H₂ molecules and F₂'s fitted energy.", "Our list of phases has no other structure of this formula, so none was compared.", "In our tests on five chlorides and bromides, the gap in r²SCAN with a U was up to 1.5 eV too narrow. We have tested no fluoride, whose gap may be several eV too narrow.", "r²SCAN+U can choose the wrong magnetic order, or give one to a crystal that really has none."], "caution": "Some of these results are doubtful; see the notes after them.", "structure": {"cell": {"a": 7.413, "b": 7.777, "c": 5.422, "beta": 115.45}, "sites": [["Na", "4g", 0, 0.2604, 0], ["Fe", "2c", 0, 0, 0.5], ["H", "4i", 0.3414, 0, 0.2691], ["F", "4i", 0.1467, 0, 0.2708], ["F", "4i", 0.457, 0, 0.2273], ["F", "8j", 0.158, 0.1624, 0.7199]], "relaxed_in": "r²SCAN+U (U = 2.5 eV on Fe)", "before_relaxation": {"source": "a calculated one, made by putting other elements into a structure from the Materials Project or the Crystallography Open Database and relaxing it with the learned potential PET-OMat", "space_group": "C2/m", "cell": {"a": 7.553, "b": 8.051, "c": 5.537, "beta": 114.47}, "sites": [["Na", "4g", 0, 0.2676, 0], ["Fe", "2c", 0, 0, 0.5], ["H", "4i", 0.3308, 0, 0.2651], ["F", "4i", 0.1458, 0, 0.2688], ["F", "4i", 0.4474, 0, 0.2226], ["F", "8j", 0.1557, 0.1592, 0.715]]}}, "values": {"formation_energy_eV_per_atom": -2.324, "energy_above_hull_meV_per_atom": 0, "band_gap_eV": 1.13, "gap_is_direct": false, "least_direct_gap_eV": 1.23, "density_g_per_cm3": 3.01, "volume_Å3_per_atom": 10.86, "magnetic_order": "ferromagnetic", "kind_of_order_is_decided_in_this_method": false, "net_moment_μB_per_formula_unit": 4.0, "dimensions_of_bonding": 3, "is_polar": false, "nearest_neighbours_Å": {"H–F": 0.98, "Fe–F": 1.79, "Na–F": 2.33}, "neighbours": {"Na": "8 F (2 at 2.33, 4 at 2.41 and 2 at 2.46 Å) [NaF₈ square antiprism]", "Fe": "6 F (4 at 1.79 and 2 at 1.97 Å) [FeF₆ octahedron, uneven bonds]", "H": "1 F at 0.98 Å, facing 1 F at 1.45 Å (F–H···F 168°)", "F1": "1 H at 1.45 Å (bonded to another atom), 1 Fe at 1.97 Å and 2 Na at 2.46 Å", "F2": "1 H at 0.98 Å and 2 Na at 2.33 Å (Na–F–Na 106°)", "F3": "1 Fe at 1.79 Å and 2 Na at 2.41 Å"}, "shortest_distances_of_other_pairs_Å": {"Na–Fe": 3.38, "Na–Na": 3.71}, "lowest_mixture_of_other_formulas": [{"formula": "NaFeF5", "space_group": "C2/c", "share_of_atoms": 0.538, "formation_energy_eV_per_atom": -2.45, "structure_is_by_analogy": true}, {"formula": "NaH2F3", "space_group": "Pnma", "share_of_atoms": 0.462, "formation_energy_eV_per_atom": -2.169, "structure_is_from": "OQMD"}], "energy_above_that_mixture_meV_per_atom": -3}, "notes_on_the_results": {"notes": ["Another state ties with parallel spins, which are shown by convention.", "The lowest orders that were compared lie within 1 meV per magnetic atom of each other, so in this method the crystal would order only below about 10 K, if at all, unless other pairs of spins couple more strongly.", "Through its 8 F, Na shares edges with 4 Na and 2 Fe, and corners with 2 Fe. Through its 6 F, Fe shares edges with 4 Na, and corners with 4 Na.", "The relaxed crystal is itself among the listed phases, one built by analogy with a form of Na₂CrH₂F₈.", "The magnetic order is undecided, since the lowest states are too close to rank with confidence.", "The gap depends on the order: in r²SCAN+U and on the same k-points, another state, with opposed spins and no net moment, has a gap that is 0.09 eV wider.", "Occupations of the d shells' natural orbitals, out of 1 for each spin, with U = 2.5 eV on Fe: Fe, majority 0.99 × 4, 0.60 and minority 0.33, 0.27, 0.17, 0.13 × 2.", "The electrons with a U may settle in several states, and this is the lowest that a search found in this cell.", "The band gap is indirect, from the zone-boundary point k = (0, 0, 0.5) to the zone-boundary point k = (1, 0, −0.5). Both edges of the gap belong to the majority spin. The least direct gap within one spin lies at Γ. Here k is in the reciprocal axes of the conventional cell."]}, "run_times": {"relaxation_and_ground_state": ["The learned potential PET-OMat, first guess at the structure, which DFT may not use (13 atoms): 7 s on 4 vCPUs (AMD EPYC).", "r²SCAN+U single point, 12 runs (13 atoms): from 5 s (75 k-points, spin-polarised, light settings) to 15 s (75 k-points, spin-polarised) on 4 vCPUs (AMD EPYC), summing to 2.2 min.", "r²SCAN+U single point, 8 runs (spin-polarised): from 6 s (26 atoms, 36 k-points, light settings) to 19 s (26 atoms, 144 k-points) on 16 vCPUs (AMD EPYC), summing to 82 s.", "r²SCAN+U search for the lowest filling of the orbitals, 2 runs (13 atoms, 18 k-points, spin-polarised, light settings): 5 to 9 s each on 4 vCPUs (AMD EPYC).", "r²SCAN+U relaxation (13 atoms, 60 k-points, spin-polarised, 9 steps): 13 s on 16 vCPUs (AMD EPYC).", "r²SCAN+U single point with band energies, 2 runs (13 atoms, 288 k-points, spin-polarised): 11 s (bands at 37 k-points) and 19 s (bands at 125 k-points) on 16 vCPUs (AMD EPYC).", "Together these used 43 vCPU-minutes."]}}